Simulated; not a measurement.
{"formula": "PrAlGe", "space_group": "I4_1md", "property": "electric field gradients and quadrupole couplings", "method": {"name": "r²SCAN", "program": "our DFT code", "known_error": "In our tests on 74 crystals, 83 quadrupole couplings of various elements lay typically 10% from the measured ones, and within 25% four times in five, though small ones can be far off."}, "notes": ["The gradients are for atoms at rest. Vzz is the tensor's principal value of largest size. A coupling is the size of eQVzz/h, for the isotope's tabulated quadrupole moment Q (Stone, IAEA, INDC(NDS)-0833, 2021).", "In our tests on five metals of lanthanides with 4f in the core, each relaxed in both codes, our DFT code's and VASP's gradients at atoms other than the lanthanide and Pt differed by up to a quarter, and small ones and their asymmetries by more.", "Any hyperfine field from the 4f moments of Pr is left out.", "The remaining notes are on the crystal's structure and ground state.", "Pr is calculated as trivalent, with its 4f electrons held in the core, so their moment and levels are left out. Its PAW file is pslibrary's, regenerated with an added f projector that was set by agreement with VASP."], "caution": "Some of these results are doubtful; see the notes after them.", "values": {"sites": {"Pr": {"Vzz_1e21_V_per_m2": null}, "Al": {"Vzz_1e21_V_per_m2": -0.49, "asymmetry": 0.55, "Vzz_axis": "at right angles to c", "isotope": "27Al", "quadrupole_coupling_size_MHz": 1.74, "highest_NQR_line_MHz": 0.495}, "Ge": {"Vzz_1e21_V_per_m2": -2.64, "asymmetry": 0.67, "isotope": "73Ge", "quadrupole_coupling_size_MHz": 12.5, "highest_NQR_line_MHz": 2.01}}}, "structure": {"cell": {"a": 4.301, "c": 14.702}, "sites": [["Pr", "4a", 0, 0, 0], ["Al", "4a", 0, 0, 0.416], ["Ge", "4a", 0, 0, 0.5825]], "relaxed_in": "r²SCAN", "starting_structure": "a measured one from the Crystallography Open Database"}, "ground_state": {"method": "r²SCAN", "program": "our DFT code", "energy_above_hull_meV_per_atom": 0, "magnetic_order_without_4f_moments": "none"}, "notes_on_the_results": {"notes": ["In 10²¹ V/m², Vzz comes out as +1.55 (asymmetry 0.26) at Pr. That isn't given as a value, since the 4f electrons are frozen as a round shell, which leaves out their own gradient.", "By Löwdin's projections, Al's p orbital along the axis of Vzz holds 0.85 electrons, and the two across it 0.68 each on average. These counts move charge from anions to cations, so they compare only between sites with like neighbours, and to about 0.03 electron. In our tests an imbalance of under 0.2 electron followed the gradient poorly.", "At Ge, a coarser mesh of k-points may change the gradient by up to a quarter, or by 0.04 × 10²¹ V/m² where it is small."]}, "run_times": {"this_property": ["Our DFT code, r²SCAN single point with electric field gradients (6 atoms, 3,087 k-points): 13 s on 16 vCPUs (AMD EPYC).", "Our DFT code, r²SCAN single point with electric field gradients (6 atoms, 1,728 k-points): 31 s on 4 vCPUs (AMD EPYC).", "Our DFT code, r²SCAN single point (6 atoms, 800 k-points): 13 s on 4 vCPUs (AMD EPYC).", "Together these used 6.4 vCPU-minutes."]}}